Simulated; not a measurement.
{"property": "XPS core-level shifts at a defect", "host": "α-Al₂O₃", "formula": "Al2O3", "space_group": "R-3c", "defect": "C on a site of O next to Zr on a site of Al", "symbol": "C_O–Zr_Al(+1)", "charge": 1, "series": ["Core-level shifts of C in α-Al₂O₃", "Core-level shifts of Zr in α-Al₂O₃", "Core-level shifts of the host's atoms around a guest on a site of O next to Zr on a site of Al in α-Al₂O₃"], "method": "Every value is calculated by DFT, and not measured, in the plane-wave PAW program VASP 6.6.1. The cell has 190 sites, on a lattice from r²SCAN in our DFT code, with one mean-value k-point, a cutoff of 410 eV and the PAW files Al_GW, C, O and Zr_sv. The start is the lowest state of this charge in an earlier search of many sites, shapes and spins, in r²SCAN and HSE06. Its relaxation is in the meta-GGA r²SCAN, as a closed shell. That state's bonds, charges and core levels are used to choose at most three atoms, within 5.5 Å of the defect. On that structure, r²SCAN, the screened hybrid HSE06 and the GGA PBEsol give each one's binding energy as the difference of two total energies (ΔSCF), without and with a whole core hole. Its electron leaves the cell, the valence electrons relax, and the atoms and the other core electrons are held. The hole has no spin, and there is no spin–orbit coupling. Such an energy holds a constant of the PAW file, so only its shift is given, from a reference in the same supercell. Our own code aligns each cell with the perfect one by its far atoms' core levels, and takes out the potential of a charged defect's images, as Kumagai and Oba's point charges (Phys. Rev. B 89, 195205) in the crystal's calculated static permittivity. Bader charges are from critic2, with the smooth valence density summed in the whole density's basins, so they can differ from all-electron ones. The warm-ups start from neutral atoms' density, which in a charged cell draws a harmless warning from VASP's mixer (BRMIX).", "definitions": "A positive shift is to a higher binding energy. It's that between two peaks of one sample, with one Fermi level, in the limit of few defects. A defect that moves the Fermi level also moves all the peaks together, which isn't counted. A charged defect's own potential is counted, with no screening by free carriers or by a nearby defect of the other sign. The initial-state part is from the Kohn–Sham core level in the ground state, and the screening part is the rest, which is negative where the electrons screen the hole better than at the reference. The final state is the one that an SCF with a closed shell reached, and there are no satellites, widths or intensities. Few atoms lie beside a dilute defect, so a shift doesn't show that its peak could be seen. A small v is a vacancy.", "lab_check": "This method missed its lab check, whose mark was a mean miss of 25%. On 36 shifts of a host's atom with one or two known bonds changed, r²SCAN's mean miss was 0.63 eV, or 56% of the measured shifts' mean size (59% in HSE06 and 52% in PBEsol). Of the 34 that were measured at 0.3 eV or more, it gave 33 the right sign and 1 almost no shift, but it gave the smaller shift of Si–H in silicon the wrong sign. All are lines of O, C, Si, Ge or As, so no metal's line was checked, and none was measured at a lone defect in a bulk crystal. They are of the same bond at a surface, at an interface or in a film, where its strain, screening and charge differ. Our shift was too large in 13 of the 14 where our defect was charged (mostly O–H), and too small in 15 of the 22 where it was neutral. On 6 shifts between two forms of a guest, mostly in heavily doped or implanted samples, r²SCAN's mean miss was 2.55 eV (89%), with every sign right. Most of that miss is from two shifts in SiO₂ between forms of opposite charge, which it made about 2.5 times too large.", "known_error": "In our tests in r²SCAN, a cell about twice as large moved 35 shifts at 16 charged defects by a mean 0.02 eV (1.5% of their mean size) and at most 0.08, and 12 shifts at 6 neutral ones by a mean 0.04 eV (6%) and at most 0.15, at a deep defect in silicon. A cutoff of 600 eV with harder PAW files for the light elements moved 20 shifts by a mean 0.01 eV (0.7%). Like atoms' core levels in the perfect cells differ by up to 0.04 eV, and mostly by under 0.01, so a shift of under 0.1 eV means little. Searching 61 defects again, with three times the random moves, found a lower state at 7 of their 183 stable charges (4%).", "lines": [{"line": "C 1s", "atom": "C1", "which": "the defect's own C", "neighbours_in_r²SCAN": "1 O at 1.71 Å, 3 Al at 1.97 to 2.03 Å and 1 Zr at 2.16 Å", "Bader_charge_in_r²SCAN_e": -1.52, "against": "the line of C_Al(+1) in the same crystal", "note": "With the hole in the reference the lowest empty level lies only 0.16 eV in r²SCAN and 0.14 eV in PBEsol above the highest filled one, at this k-point. So some charge may have fallen towards that hole, or another final state may lie close by, and this shift is less sure.", "shift_eV": {"r²SCAN": -8.42, "HSE06": -8.63, "PBEsol": -7.69}, "agreement_between_methods": "The three methods agree on the sign. They span 0.94 eV, or 11% of their mean size.", "parts_in_r²SCAN_eV": {"initial_state": -7.66, "screening": -0.76}, "alignment_and_images_included_in_r²SCAN_eV": 0.12, "reference_sites_in_r²SCAN": [{"neighbours": "3 O at 1.30 Å", "Bader_charge_e": 2.31}]}, {"line": "Zr 3d", "atom": "Zr2", "which": "the defect's own Zr", "neighbours_in_r²SCAN": "5 O at 1.98 to 2.22 Å and 1 C at 2.16 Å", "Bader_charge_in_r²SCAN_e": 2.48, "against": "the line of Zr_Al(+1) in the same crystal", "shift_eV": {"r²SCAN": -1.15, "HSE06": -1.15, "PBEsol": -1.09}, "agreement_between_methods": "The three methods agree on the sign. They span 0.06 eV, or 5% of their mean size.", "parts_in_r²SCAN_eV": {"initial_state": -0.82, "screening": -0.33}, "alignment_and_images_included_in_r²SCAN_eV": -0.02, "reference_sites_in_r²SCAN": [{"neighbours": "6 O at 1.98 to 2.15 Å", "Bader_charge_e": 2.63}]}, {"line": "O 1s", "atom": "O6", "which": "the O whose bonds the defect changes most, or one of several such, which is on or near a site of its own, 2.0 Å from the nearest part of the defect", "neighbours_in_r²SCAN": "3 Al at 1.81 to 2.11 Å and 1 Zr at 1.98 Å", "Bader_charge_in_r²SCAN_e": -1.55, "against": "the line of O in the perfect crystal", "shift_eV": {"r²SCAN": 0.2, "HSE06": 0.24, "PBEsol": 0.19}, "agreement_between_methods": "The three methods agree on the sign. They span 0.05 eV, or 24% of their mean size.", "parts_in_r²SCAN_eV": {"initial_state": 0.49, "screening": -0.29}, "alignment_and_images_included_in_r²SCAN_eV": 0.41, "reference_sites_in_r²SCAN": [{"neighbours": "4 Al at 1.86 to 1.97 Å", "Bader_charge_e": -1.67}]}], "structure_in_r²SCAN": {"shape": "One C lies 0.45 Å from a 4-fold site of O, with 1 O at 1.71 Å, 3 Al at 1.97 to 2.03 Å and 1 Zr at 2.16 Å. One Zr lies on a 6-fold site of Al, with 5 O at 1.98 to 2.22 Å and 1 C at 2.16 Å. Those two atoms are 2.16 Å apart. Of the host's other atoms, these have drawn apart: Al–O from 1.97 to 2.72 Å.", "largest_force_eV_per_Å": 0.03, "triplet_above_the_closed_shell_at_this_structure_and_k_point_eV": 2.57, "nearest_and_most_shifted_atoms": {"columns": "atom, x, y and z (Å from the defect's middle), Bader charge (e), and initial-state shift (eV; Al 2p, C 1s, O 1s and Zr 3d) from its own site in the perfect crystal, or for one of the defect's own atoms from its reference", "rows": ["C1 -0.440 0.530 0.835 -1.52 -7.66", "Zr2 0.440 -0.530 -0.834 +2.48 -0.82", "O3 -0.987 -0.314 2.212 -1.39 +1.87", "Al4 -2.014 0.838 -0.314 +2.47 -0.16", "Al5 0.829 -0.551 1.896 +2.48 +0.08", "O6 -1.311 -0.518 -1.765 -1.55 +0.49", "O7 1.565 0.934 -1.660 -1.57 +0.69", "Al8 0.537 2.202 1.427 +2.47 -0.05", "O9 1.342 -2.194 -1.665 -1.57 +0.48", "O10 -0.137 -2.032 0.545 -1.57 +0.13", "O11 2.158 -0.583 0.576 -1.63 +0.53", "O12 -0.894 2.276 2.763 -1.67 +0.08", "O13 1.370 0.935 2.766 -1.67 +0.20", "O14 -2.836 -0.629 0.467 -1.67 +0.23", "O15 -2.618 2.336 0.512 -1.68 +0.24", "Al16 -1.803 -1.945 1.304 +2.51 +0.48", "O17 -1.080 2.008 -1.620 -1.67 +0.55", "O18 1.528 -1.973 2.707 -1.67 +0.54", "O19 -3.211 -1.919 2.689 -1.67 +0.56", "O20 -1.090 -3.144 2.704 -1.67 +0.58", "O21 -2.502 -0.483 4.772 -1.67 +0.57"]}, "references": {"C_Al(+1)": "One C lies 0.86 Å from a 6-fold site of Al, with 3 O at 1.30 Å.", "Zr_Al(+1)": "One Zr lies on a 6-fold site of Al, with 6 O at 1.98 to 2.15 Å."}, "primitive_cell_Å": ["-4.7596 0.0000 0.0000", "2.3798 -4.1219 0.0000", "-2.3798 1.3740 4.3321"], "supercell_matrix": [[-2, -3, -1], [0, 2, -1], [3, 0, -1]], "nearest_image_Å": 12.7}, "run_times": ["r²SCAN relaxation in VASP, with core levels and a triplet's single point, 3 runs (190 atoms): 694 to 945 s each on 16 vCPUs (AMD EPYC).", "r²SCAN relaxation of the perfect cell in VASP, with core levels and Bader charges (190 atoms): 284 s on 16 vCPUs (AMD EPYC).", "r²SCAN single point in VASP, and its Bader charges in critic2, 4 runs (190 atoms): 164 to 226 s each on 16 vCPUs (AMD EPYC, Intel Xeon).", "r²SCAN single points without a core hole and with each, in VASP, from a semilocal warm-up, 4 runs (190 atoms): 305 to 742 s each on 16 vCPUs (AMD EPYC).", "HSE06 single point without a core hole, in VASP, from a semilocal warm-up, 4 runs (190 atoms): 919 to 1,161 s each on 16 vCPUs (AMD EPYC).", "HSE06 single point with a core hole, in VASP, from a semilocal warm-up, 6 runs (190 atoms): 880 to 1,529 s each on 16 vCPUs (AMD EPYC, Intel Xeon).", "PBEsol single points without a core hole and with each, in VASP, from a semilocal warm-up, 4 runs (190 atoms): 150 to 492 s each on 16 vCPUs (AMD EPYC, Intel Xeon).", "PBEsol single point without a core hole, in VASP, from a semilocal warm-up (190 atoms): 63 s on 16 vCPUs (Intel Xeon)."]}